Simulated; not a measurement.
{"formula": "Ag3ThBr8", "space_group": "R-3m", "property": "one free layer's structure and bands, and the energy to peel it off the crystal", "method": {"name": "r²SCAN+rVV10", "program": "dft", "known_error": "Layers with moments or a Hubbard U are all but untested against measurement, and in our tests of r²SCAN+rVV10 on others its exfoliation energies lay within the wide scatter of measurements for three crystals and 35% under the one measurement for a fourth, and of gapless layers only graphene has been compared, whose work function it put 0.3 eV too low."}, "notes": ["The layer's values leave out spin–orbit coupling.", "The free layer keeps the order of spins that it has within the crystal, and no other was tried.", "Without a Hubbard U, r²SCAN can turn an insulating oxide or halide with moments into a metal, so the real layer may have a gap.", "The shortest contact between the crystal's layers is Br–Br.", "The layer was relaxed with about 14 Å of vacuum between its images, keeping its symmetry, and wasn't tested for distortions or unstable vibrations. Its cell is converged to about 0.3% by its stress, with any steps made between relaxations in fixed cells.", "The space group and the ground state are the bulk crystal's, as are the sizes of the errors in the later notes, though their warnings about the method hold for the layer too.", "The remaining notes are on the crystal's structure and ground state.", "Without a U, r²SCAN+rVV10 can turn an insulating oxide or halide with moments into a metal.", "r²SCAN+rVV10 can give a metal moments that are too large, or that the real one lacks, and can choose the wrong order."], "caution": "The crystal's structure or ground state is in some doubt; see the notes after the results.", "structure": {"free_layer": {"layer_group_in_its_standard_setting": "p-3m1", "cell": {"a": 8.045, "b": 8.045, "gamma": 120.0}, "columns": ["element", "x", "y", "height_Å", "moment_within_its_sphere_μB"], "atoms": [["Ag", 0.0, 0.5, 0.0, 0.12], ["Ag", 0.5, 0.0, 0.0, 0.12], ["Ag", 0.5, 0.5, 0.0, 0.12], ["Th", 0.0, 0.0, 0.0, 0.0], ["Br", 0.1635, 0.3271, -1.721, 0.03], ["Br", 0.1635, 0.8365, -1.721, 0.03], ["Br", 0.673, 0.8365, -1.721, 0.03], ["Br", 0.6667, 0.3333, -1.34, 0.16], ["Br", 0.3333, 0.6667, 1.34, 0.16], ["Br", 0.3271, 0.1635, 1.721, 0.03], ["Br", 0.8365, 0.1635, 1.721, 0.03], ["Br", 0.8365, 0.673, 1.721, 0.03]], "relaxed_in": "r²SCAN+rVV10"}, "bulk_crystal": {"cell": {"a": 8.045, "c": 19.033}, "sites": [["Ag", "9d", 0.5, 0, 0.5], ["Th", "3b", 0, 0, 0.5], ["Br", "6c", 0, 0, 0.238], ["Br", "18h", 0.1637, 0.8363, 0.5899]], "relaxed_in": "r²SCAN+rVV10", "starting_structure": "a calculated one from the Alexandria database"}}, "values": {"exfoliation_energy_meV_per_Å2": 12.7, "exfoliation_energy_meV_per_atom": 60, "layer_band_gap_eV": 0.0, "layer_states_at_fermi_level_per_eV_per_atom": 0.5, "layer_gap_of_one_spin_eV": 3.35, "layer_work_function_eV": 6.67, "layer_magnetic_order": "ferromagnetic", "layer_net_moment_μB_per_formula_unit": 1.0, "layer_thickness_between_outermost_nuclei_Å": 3.44, "layer_strain_when_freed_percent": 0.0, "layer_spacing_in_the_crystal_Å": 6.34, "shortest_contact_between_layers_Å": 3.76}, "ground_state": {"method": "r²SCAN+rVV10", "program": "dft", "energy_above_hull_meV_per_atom": 47, "magnetic_order": "ferromagnetic", "kind_of_order_is_decided_in_this_method": false}, "notes_on_the_results": {"notes": ["The layer is a half-metal, whose Fermi level lies in the gap of one spin.", "The remaining notes are on the crystal's structure and ground state.", "The crystal's relaxation began in space group C2/m with 12 atoms in the primitive cell, and ended within 0.03 Å of the higher symmetry of space group R-3m.", "The magnetic order is undecided, since a rougher run with opposed spins, which are slight within the atomic spheres, ended near or below parallel spins and wasn't followed up.", "The ground state's Fermi level lies less than 0.1 eV below a gap of about 3.1 eV, with 1 hole between them for every 12 atoms."]}, "run_times": {"this_property": ["r²SCAN+rVV10 single point, 11 runs (12 atoms, spin-polarised): from 20 s (49 k-points, cell with vacuum) to 1.9 min (539 k-points) on 16 vCPUs, summing to 12 min.", "r²SCAN+rVV10 relaxation in a fixed cell, 2 runs (12 atoms, 49 k-points, spin-polarised, cell with vacuum): 28 s (5 steps) and 35 s (4 steps) on 16 vCPUs (Intel Xeon).", "r²SCAN+rVV10 single point with band energies, 2 runs (12 atoms, 49 k-points, spin-polarised, cell with vacuum): 62 s (bands at 66 k-points) and 1.7 min (bands at 51 k-points) on 16 vCPUs (Intel Xeon).", "Together these used 4.3 vCPU-hours."]}}